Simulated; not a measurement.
{"property": "core-level binding energies and their shifts (XPS)", "surface": "α-quartz SiO₂(0001) with 9.7 geminal silanols per nm²", "species": "ZrCl4 (zirconium tetrachloride), adsorbed whole. Its Zr is bonded to 2 O of the surface. It accepts 1 hydrogen bond.", "structure_from": "r²SCAN+rVV10 in our DFT code relaxed it, after a search with a learned potential. It's the lowest structure found in which the adsorbate stays whole, and its reactions, which may lead lower, weren't searched for. In that functional it lies at -1.18 eV from the clean slab and the free adsorbate.", "series": ["Core levels after adsorption of compounds of Zr on α-quartz SiO₂(0001) with 9.7 geminal silanols per nm², changing the ligands", "Core levels after adsorption of the compounds MCl4 on α-quartz SiO₂(0001) with 9.7 geminal silanols per nm², changing the central atom M", "Core levels after adsorption of ZrCl4 on hydroxylated SiO₂, changing its form and face", "Core levels after adsorption of ZrCl4 on α-quartz SiO₂(0001), changing how the surface is ended"], "slab": "The slab was cut from the bulk crystal, with five planes of Si. Its lowest layers are held at the bulk's places, and their cut bonds are capped with OH. Its top was annealed with the learned potential PET-MAD-S 1.6, and r²SCAN+rVV10 then chose among several forms. Here its cell has 35 Si, 84 O, 28 H, Zr and 4 Cl in all, on 1.44 nm², which makes 0.70 of the added species per nm².", "definition": "A binding energy is the energy that takes one electron out of that atom's core shell, with the other electrons relaxed and the nuclei held, as in the main line of an X-ray photoelectron spectrum (XPS). It counts from the clean face's vacuum level, with the substrate's own lines held where they are on the clean face, as spectra are aligned in practice. A measured spectrum counts from the sample's Fermi level, and so lies several eV lower, so it's the distances between the lines here, the substrate's included, that compare with one. A shift is this line less the other, so that a positive one is a higher binding energy. Its initial-state part is the change in the depth of the shell's Kohn–Sham level without a hole, and its final-state part is the rest, which is negative where the hole is better screened. Satellites, multiplets and vibrations are left out.", "method": "Plane-wave PAW DFT in VASP 6.6.1, in r²SCAN, HSE06 and PBEsol, all on that one structure, with a cutoff of 450 eV, real-space projectors, Gaussian smearing of 0.05 eV, the Γ point, and the Coulomb kernel cut off across the vacuum. The PAW files are Si_GW, O, H, Zr_sv and Cl_GW. Each energy is the difference of two self-consistent total energies, with and without the hole (ΔSCF). The hole is spherical and has no spin, and the rest of the core is frozen. The runs have no spin. The electron leaves the slab. Our own classical correction turns the thin slab, with a hole in every cell, into a thick solid with one hole. It treats the hole as a charge in a layered dielectric (after Komsa and Pasquarello, Phys. Rev. Lett. 110, 095505, 2013), whose permittivity is the slab's own answer to a field in r²SCAN. With a hole the bands' fillings are held, with few or no empty bands, so VASP's warnings of too few bands and of their order are expected. The energy is minimised until a step gains under 3 meV, or for at most 16 steps (twice, if those still gain over 30), in PBEsol from the ground state's orbitals, and then in each other functional from the last one's. That aims at the state which grows out of the ground state, though where the hole pulls an empty level down, electrons can drift into it. Charges are Bader's, from critic2, and count the hole's own. They're only a rough guide to a shift, since a hole makes its atom's basin swell, and the border between two atoms of one element moves easily. So a species' gain of Bader electrons overstates what the hole draws from the slab, most of all where its atom is bonded to the surface. A bond here is a distance within about 0.4 Å of the sum of two covalent radii.", "scale": "The calculation gives only differences, so each functional is made to match one measured line of each element, which no shift depends on: Zr 3d5/2 at 178.8 eV from the Fermi level in zirconium (as given by the X-Ray Data Booklet), with HSE06 made to match r²SCAN on ZrCl4 gas instead; Cl 2p3/2 at 207.39 eV in HCl gas (as given by Beach, 1985); O 1s at 539.9 eV in H2O gas (as given by Ozaki et al., 2016); Si 2p3/2 at 107.1 eV in SiH4 gas (our estimate from the 107.3 eV that Ozaki et al., 2016 give for Si 2p, which we take for the doublet's centre). ", "known_errors": "Our lab check was on OH, water and small molecules on oxides, half of them on TiO₂. r²SCAN missed 14 measured shifts between two lines of one element in one sample by 0.30 eV on average, or 11% of their mean size (HSE06 by 0.31 eV and PBEsol by 0.29 eV), and by 1.1 at most, and had the right sign in 14 of the 14 of 0.2 eV or more. It missed 4 distances between lines of unlike elements by 0.34 eV on average, or 0.16% (HSE06 by 0.26 eV and PBEsol by 0.53 eV), and by 0.5 at most. That met our own marks. It had no case like this one, with such a species on this sort of substrate, so these values' errors may be larger. A transition metal's own line in a compound is less sure: r²SCAN missed 6 measured shifts of Ti, Cr, Fe and Co between gases by 0.45 eV on average, or 18% (HSE06 by 0.30 eV). The scale of Zr is set in a metallic crystal, and carries over to other materials less well. On such scales r²SCAN's binding energies of gases were off from measurements by -0.1 to +0.1 eV for Sn, -1.2 to -0.3 eV for Ti, -1.1 to -0.3 eV for Cr, +0.3 to +0.4 eV for Fe and +0.2 to +0.9 eV for Co (at most 0.3%), and no other element was tested. A distance between such a line and another element's has that error too, and shifts between like compounds should be surer. On the molecules by which we chose the PAW files, r²SCAN's shifts differed on average from those of all-electron PySCF, whose whole core relaxes, by 0.05 eV for Zr (2%; 4 molecules; 0.05 eV in the final-state part alone), 0.09 eV for Cl (3%; 7 molecules; 0.03 eV in the final-state part alone), 0.03 eV for O (2%; 8 molecules; 0.05 eV in the final-state part alone) and 0.18 eV for Si (7%; 6 molecules; 0.11 eV in the final-state part alone). In tests on a few insulators and semiconductors, a line moved by 0.03 eV on average and 0.16 at most with the holes twice as far apart, at the same coverage (21 holes, in PBEsol); by 0.03 eV on average and 0.10 at most with a thicker slab (9 holes, in PBEsol); by 0.01 eV on average and 0.08 at most with a finer k-mesh (15 holes, in PBEsol); by 0.03 eV on average and 0.13 at most with a cutoff of 600 eV and exact projectors (9 holes, in r²SCAN). Between our thin slabs of one compound, the distance of the substrate's own lines from each other varies by up to about 0.4 eV (0.7 in SrTiO₃). No shift of a surface species from a free molecule was checked against measurements, and such a one also has the error of the face's vacuum level. The lines are for this coverage, and include the field of the species in the other cells. In three PBEsol tests outside metals, a quarter of the coverage moved a line by 0.14 to 0.37 eV, or 14 to 27% of the species' change to the vacuum level. A line also depends on its structure: bonds 0.02 Å shorter moved one molecule's Hf 4f by 0.22 eV.", "substrate": {"about": "Its own lines are of a hole on one atom near the clean slab's middle, which is only 5 Å under its outermost atoms, moved by their initial-state shifts to the mean of that element's atoms there.", "binding_energy_eV": {"Si 2p3/2": {"r²SCAN": 108.69, "HSE06": 108.74, "PBEsol": 108.44}, "O 1s": {"r²SCAN": 538.0, "HSE06": 537.98, "PBEsol": 537.98}}, "electronic_permittivity_in_the_slab's_middle_in_r²SCAN": 2.4, "change_of_the_vacuum_level_from_the_clean_face's_in_r²SCAN_eV": 0.74}, "lines": [{"line": "Zr 3d5/2", "atom": "Zr1", "which_is": "Zr in ZrCl4, bonded to 4 Cl, and to 2 O of the surface", "atoms_like_it_with_itself": 1, "bond_lengths_ang": {"Cl": [2.33, 2.36, 2.39, 2.46], "surface O": [2.33, 2.42]}, "height_over_the_clean_face's_outermost_heavy_atom_ang": 1.8, "binding_energy_eV": {"r²SCAN": 188.08, "HSE06": 188.1, "PBEsol": 187.62}, "shifts": [{"from": "free ZrCl4's Zr bonded to 4 Cl", "eV": {"r²SCAN": -1.27, "HSE06": -1.25, "PBEsol": -1.34}, "initial-state_part_in_r²SCAN_eV": -0.51, "final-state_part_in_r²SCAN_eV": -0.76}], "in_r²SCAN": {"bader_charge_without_and_with_the_hole_e": [2.45, 2.4], "species'_gain_of_bader_electrons_with_the_hole": 0.18, "correction_for_the_hole's_images_already_included_eV": 2.63}}, {"line": "Cl 2p3/2", "atom": "Cl2", "which_is": "Cl in ZrCl4, bonded to Zr", "atoms_like_it_with_itself": 4, "bond_lengths_ang": {"Zr": [2.33]}, "height_over_the_clean_face's_outermost_heavy_atom_ang": 3.6, "binding_energy_eV": {"r²SCAN": 204.17, "HSE06": 204.19, "PBEsol": 204.18}, "shifts": [{"from": "free ZrCl4's Cl bonded to Zr", "eV": {"r²SCAN": -1.82, "HSE06": -1.83, "PBEsol": -1.83}, "initial-state_part_in_r²SCAN_eV": -1.1, "final-state_part_in_r²SCAN_eV": -0.72}], "in_r²SCAN": {"bader_charge_without_and_with_the_hole_e": [-0.58, 0.1], "species'_gain_of_bader_electrons_with_the_hole": 0.11, "range_of_the_like_atoms'_initial-state_shifts_from_this_one_eV": [-0.05, 0.04], "correction_for_the_hole's_images_already_included_eV": 2.71}}, {"line": "O 1s", "atom": "O3", "which_is": "surface O bonded to H and Si, and to Zr of the species", "atoms_like_it_with_itself": 2, "bond_lengths_ang": {"H": [0.99], "Si": [1.67], "species Zr": [2.33]}, "hydrogen_bonds": ["donated to O, 1.95 Å from the H"], "height_over_the_clean_face's_outermost_heavy_atom_ang": 0.1, "binding_energy_eV": {"r²SCAN": 538.91, "HSE06": 538.92, "PBEsol": 538.79}, "shifts": [{"from": "the substrate's own line", "eV": {"r²SCAN": 0.9, "HSE06": 0.94, "PBEsol": 0.81}, "initial-state_part_in_r²SCAN_eV": 0.84, "final-state_part_in_r²SCAN_eV": 0.06}], "in_r²SCAN": {"bader_charge_without_and_with_the_hole_e": [-1.5, -0.91], "range_of_the_like_atoms'_initial-state_shifts_from_this_one_eV": [0.0, 0.05], "correction_for_the_hole's_images_already_included_eV": 2.44}}], "agreement_of_the_functionals": {"shifts_whose_sign_they_agree_on": 3, "shifts_whose_sign_they_disagree_on": 0, "their_mean_span": "0.08 eV, or 6% of the shifts' mean size"}, "clean_face's_top_atoms'_binding_energies_in_r²SCAN_eV": ["O bonded to H and Si, 0.3 Å deep: 538.32", "O bonded to 2 Si, 1.5 Å deep: 538.17", "O bonded to 2 Si, 2.3 Å deep: 538.12"], "structure": {"about": "In Å, with z along the outward normal. The atoms with lines are numbered, and the rest of the species and the slab's nearest atoms follow.", "cell_ang": [[12.878, 0.0, 0.0], [-6.439, 11.153, 0.0], [0.0, 0.0, 23.0]], "atoms": ["Zr1 0.00 0.00 0.00", "Cl2 -0.51 -1.51 1.71", "O3 -0.41 -1.51 -1.73", "Cl 0.79 1.93 1.11", "Cl -2.25 0.74 -0.36", "Cl 2.28 -0.84 -0.35", "H -1.38 -1.62 -1.89", "Si 0.55 -2.31 -2.83", "H 3.27 1.29 -0.89", "O 0.40 1.27 -2.02", "O -0.43 -2.59 -4.08", "O 1.75 -1.38 -3.37", "O 1.30 -3.57 -2.19", "H -2.14 3.16 -1.65", "H 1.38 1.37 -2.08", "H 4.64 -1.24 -1.93", "H 3.36 -3.14 -1.74", "O -3.26 -1.98 -2.20", "H -4.62 1.95 -1.93", "O 3.37 1.72 -1.75", "O -2.79 0.16 -3.40", "O -4.98 0.15 -1.87", "H 0.89 -4.43 -1.95", "O -1.23 3.45 -1.81", "O 4.31 -2.96 -1.82", "O 5.05 -0.38 -2.17", "O -4.22 2.81 -2.16", "Si -4.03 -0.72 -2.87", "H -3.69 -2.82 -1.93", "Si -0.34 2.53 -2.81"]}, "run_times": ["the ground state of a slab in VASP, in PBEsol and then r²SCAN and then HSE06, with its answer to a field (152 atoms): 2,654 s on 16 vCPUs (AMD EPYC).", "a core hole of a slab in VASP, in PBEsol and then r²SCAN and then HSE06, 3 runs (152 atoms): 1,052 to 1,422 s each on 16 vCPUs (AMD EPYC, Intel Xeon)."]}